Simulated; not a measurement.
{"formula": "CaInAlS4", "space_group": "Cmcm", "property": "electric field gradients and quadrupole couplings", "method": {"name": "r²SCAN", "program": "dft", "known_error": "In our tests on 74 crystals, 83 quadrupole couplings of various elements lay typically 10% from the measured ones, and within 25% four times in five, though small ones can be far off."}, "notes": ["The gradients are for atoms at rest. Vzz is the tensor's principal value of largest size. A coupling is the size of eQVzz/h, for the isotope's tabulated quadrupole moment Q (Stone, IAEA, INDC(NDS)-0833, 2021). A site's number counts its element's sites in the structure's order.", "Spin–orbit coupling is left out, which can move the gradients at and beside In. In our tests it moved some heavy elements' by next to nothing, and Bi's in Bi₂Se₃ by over half.", "The remaining notes are on the crystal's structure and ground state.", "The gap in r²SCAN is typically 20 to 30% too narrow, by our tests."], "caution": "Some of these results are doubtful; see the notes after them.", "values": {"sites": {"Ca": {"Vzz_1e21_V_per_m2": 1.18, "asymmetry": 0.98, "isotope": "43Ca", "quadrupole_coupling_size_MHz": 1.17, "highest_NQR_line_MHz": 0.224}, "In": {"Vzz_1e21_V_per_m2": 7.93, "asymmetry": 0.63, "isotope": "115In", "quadrupole_coupling_size_MHz": 148, "highest_NQR_line_MHz": 23.8}, "Al": {"Vzz_1e21_V_per_m2": 0.88, "asymmetry": 0.16, "Vzz_axis": "along a", "isotope": "27Al", "quadrupole_coupling_size_MHz": 3.11, "highest_NQR_line_MHz": 0.928}, "S1": {"Vzz_1e21_V_per_m2": -11.8, "asymmetry": 0.92, "isotope": "33S", "quadrupole_coupling_size_MHz": 19.8, "highest_NQR_line_MHz": 11.2}, "S2": {"Vzz_1e21_V_per_m2": -8.62, "asymmetry": 0.46, "isotope": "33S", "quadrupole_coupling_size_MHz": 14.5, "highest_NQR_line_MHz": 7.49}}}, "structure": {"cell": {"a": 7.555, "b": 11.586, "c": 7.733}, "sites": [["Ca", "4a", 0, 0, 0], ["In", "4c", 0, 0.3543, 0.25], ["Al", "4c", 0, 0.6413, 0.25], ["S", "8f", 0, 0.242, 0.5186], ["S", "8g", 0.2287, 0.5123, 0.25]], "relaxed_in": "r²SCAN", "starting_structure": "a calculated one from the Alexandria database"}, "ground_state": {"method": "r²SCAN", "program": "dft", "energy_above_hull_meV_per_atom": 35, "magnetic_order": "none"}, "notes_on_the_results": {"notes": ["By Löwdin's projections, Al's p orbital along the axis of Vzz holds 0.53 electrons, and the two across it 0.52 each on average. These counts move charge from anions to cations, so they compare only between sites with like neighbours, and to about 0.03 electron. In our tests an imbalance of under 0.2 electron followed the gradient poorly.", "Where the asymmetry is near 1, Vzz's sign and axis say little."]}, "run_times": {"this_property": ["r²SCAN single point with electric field gradients (14 atoms, 128 k-points): 17 s on 4 vCPUs (AMD EPYC).", "r²SCAN single point (14 atoms, 128 k-points): 21 s on 4 vCPUs (AMD EPYC).", "Together these used 2.5 vCPU-minutes."]}}